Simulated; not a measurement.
{"material": "amorphous SiO₂/largely crystalline HfO₂ with an oxide layer of 75% Yb and 25% Ba", "family": "dipole layers between amorphous silica and largely crystalline hafnia", "design": {"dopant": "Ba", "codopant": "Yb", "share": 75}, "added_cations_1e14_per_cm2": {"Ba": 1.81, "Yb": 5.44}, "method": "Learned potentials made this structure. NEP89 quenched the two films, and PET-MAD relaxed them, and then, with every mass set to 25 u, melted the middle of the stack at 5000 K, held it at 3200 K for 4.5 ps, cooled it to 1400 K in 9 ps and then to 100 K, and relaxed it. r²SCAN in VASP at 420 eV (PAW, Γ point, dipole correction) then relaxed it for up to 12 steps, towards 0.12 eV/Å. Atoms tagged 0 stayed where the potentials put them, and those tagged 2 moved as one body. A threshold shift is the vacuum step of a blank, which is the same stack with a layer of HfO₂, less this stack's. The learned potential is poor for open 4f shells, so it melted Lu in place of Yb, and only the DFT relaxation tells the two apart. There Yb is trivalent, with its 4f electrons held in the core, so their levels are left out of the gap. Our DFT code has no PAW file of Eu, Gd or Yb with 4f in the core, so VASP calculated these cells. The undoped ones are our DFT code's.", "check_against_measurements": "This method missed its check: for six elements, differences between mean shifts were 0.32 V off, where 0.25 was allowed and predicting no change gives 0.44. That supports a large change's direction, and not its size. The other quantities are unchecked. No measured shift was compared for Ba. No measured shift was compared for Yb.", "limits": "There is no silicon channel, gate metal or fixed charge, and the layer was put at the interface by hand. The potentials have no explicit long-range electrostatics. PET-MAD's energies favour large dipoles more than r²SCAN's do, so it probably exaggerates differences between layers. The slab's free faces can set its gap. The melt's height is fixed by an assumed volume for each oxide, which the added thickness mostly repeats.", "note": "This is one small glass. Its step scatters from glass to glass by 0.6 to 1.2 V, depending on the layer, so only the mean of many is a prediction. A state's shares are of its weight inside VASP's PAW spheres, and another division would give other shares.", "zero_of_the_shifts": "The blank only adds HfO₂ to HfO₂, which should shift nothing, yet its vacuum step lies 0.26 ± 0.05 V from that of the stack with no layer, for an unknown cause. So the zero of these shifts is unsure by about that much, and those from the blank were mostly more negative than the measured ones.", "threshold_shift_of_all_cells_V": {"mean": -0.688, "standard_error": 0.084, "cells": 128, "mean_from_the_stack_with_no_layer": -0.423}, "r2SCAN": {"vacuum_step_hafnia_less_silica_eV": -1.455, "slab_gap_eV": 4.034, "highest_filled_state_shares": {"O": 0.94, "Si": 0.01, "Hf": 0.02, "Yb": 0.02, "Ba": 0.0}, "lowest_empty_state_shares": {"O": 0.13, "Si": 0.0, "Hf": 0.86, "Yb": 0.0, "Ba": 0.0}, "threshold_shift_V": 0.033, "largest_force_left_eV_per_angstrom": 0.677, "dopants": {"Ba": {"effective_coordination_number": 5.36, "oxygen_bond_angstrom": 2.818, "share_of_its_oxygens_on_Si": 0.23, "share_of_its_oxygens_on_Hf": 0.69}, "Yb": {"effective_coordination_number": 4.59, "oxygen_bond_angstrom": 2.167, "share_of_its_oxygens_on_Si": 0.43, "share_of_its_oxygens_on_Hf": 0.52}}, "Si_O_Si_bridges": 44, "oxygens_on_one_Si": 8, "O_O_bonds": 0}, "structure_from_the_learned_potentials": {"cell_angstrom": [10.5, 10.5, 30.0], "elements": "O O Si O O O O O O Si Si O Si Si Si O O O Si O O O Si O O O Si Si O O Si O O O Si O Si O O Si O O O O O Si O Si O Si Si O O Si Si Si O O O O O Si O O O O Si Si O O O O Hf Hf O Hf O O Hf O Hf O O Hf Hf O Hf O Hf O O O O O O Hf O O O O O Hf O Hf O O Hf Hf O O Hf O O O O O O O O O Hf O O O O Hf O O Hf Hf Hf O O Hf O Hf Hf O O O O O Hf O Yb O O Yb O Ba Yb Yb O O O Yb O O O Yb O O Ba", "tags": "1000010001111101010001000001111010010001110111011001110010010001001010101112121211112221212222111111221111212121222121221211221211112222222211221111111111111111111", "positions_angstrom": [[5.983, 7.555, 12.558], [2.27, 1.735, 8.661], [4.449, 5.534, 6.464], [8.019, 7.15, 5.471], [8.524, 3.012, 6.696], [0.253, 4.621, 10.784], [5.318, 6.712, 5.723], [0.569, 9.319, 8.911], [6.514, 10.289, 7.962], [2.847, 0.756, 9.836], [9.986, 7.868, 12.034], [6.113, 8.451, 10.154], [9.594, 2.207, 12.77], [1.1, 10.473, 12.446], [6.81, 8.898, 8.779], [8.443, 1.547, 13.705], [5.598, 1.404, 6.098], [8.34, 9.087, 9.375], [6.651, 0.181, 6.363], [6.735, 7.722, 7.669], [9.37, 0.597, 8.115], [6.11, 2.542, 11.908], [8.494, 4.187, 7.808], [1.124, 5.967, 8.587], [9.398, 8.479, 7.162], [2.342, 7.92, 7.44], [1.857, 1.486, 7.074], [9.511, 3.686, 10.434], [4.183, 1.486, 10.367], [10.262, 7.254, 13.496], [6.608, 4.076, 11.538], [7.057, 4.287, 8.509], [4.13, 5.827, 13.142], [2.818, 5.676, 6.37], [5.484, 4.293, 8.853], [3.576, 3.449, 12.123], [4.62, 2.615, 6.596], [8.17, 0.663, 5.927], [8.886, 5.684, 7.392], [6.931, 8.462, 11.601], [10.435, 9.442, 12.026], [6.14, 6.428, 14.92], [1.88, 10.378, 6.842], [2.019, 9.983, 13.675], [9.555, 2.238, 11.155], [1.129, 5.877, 10.235], [4.791, 5.529, 8.059], [2.99, 4.977, 12.325], [6.997, 9.928, 12.171], [1.972, 9.331, 8.075], [1.638, 6.504, 7.12], [8.089, 4.269, 10.964], [9.76, 3.61, 13.537], [5.677, 6.228, 13.391], [9.27, 1.555, 6.792], [6.573, 7.714, 6.049], [0.393, 7.176, 10.855], [0.367, 1.914, 6.515], [4.869, 4.063, 5.864], [5.466, 4.504, 10.448], [4.868, 2.918, 8.198], [9.285, 6.987, 6.51], [3.149, 9.836, 9.067], [6.535, 4.929, 12.885], [9.59, 3.572, 8.836], [6.321, 9.27, 5.577], [4.47, 2.149, 11.802], [9.541, 9.507, 8.418], [1.88, 0.499, 11.112], [3.066, 2.214, 6.276], [2.624, 5.642, 10.851], [0.346, 6.641, 6.118], [4.767, 4.545, 20.376], [8.214, 4.372, 20.359], [10.099, 10.431, 20.66], [3.078, 0.645, 22.992], [8.552, 7.772, 19.351], [8.328, 9.736, 22.513], [4.75, 9.756, 20.404], [6.577, 7.331, 24.526], [1.575, 4.006, 16.917], [5.106, 1.743, 15.219], [9.931, 5.477, 20.847], [6.943, 1.634, 19.218], [10.078, 5.892, 23.003], [3.074, 4.518, 24.476], [8.332, 3.228, 24.099], [6.415, 3.27, 20.245], [4.83, 8.479, 24.097], [6.621, 0.406, 20.887], [1.33, 7.008, 22.71], [4.827, 1.763, 22.706], [4.829, 7.01, 22.708], [3.076, 9.768, 24.46], [6.291, 8.434, 20.347], [8.2, 9.395, 20.405], [8.807, 2.586, 19.512], [0.752, 7.68, 19.718], [1.508, 0.049, 18.755], [8.216, 0.082, 18.832], [10.077, 7.33, 24.526], [3.078, 5.891, 23.003], [3.056, 0.458, 20.861], [1.325, 5.889, 20.308], [3.512, 3.077, 20.146], [3.522, 10.336, 16.233], [6.577, 5.895, 23.0], [2.92, 1.761, 18.869], [10.082, 2.078, 24.519], [6.331, 8.061, 17.46], [8.328, 8.482, 24.098], [5.131, 5.528, 18.68], [8.333, 4.487, 22.52], [1.332, 1.762, 22.701], [1.324, 9.734, 22.512], [9.947, 0.741, 16.864], [6.58, 9.774, 24.469], [7.99, 5.347, 18.597], [4.834, 9.735, 22.514], [10.083, 4.52, 24.477], [1.575, 9.418, 20.374], [3.078, 2.075, 24.526], [6.635, 5.714, 20.896], [1.09, 5.281, 18.524], [4.824, 4.484, 22.52], [4.828, 3.227, 24.101], [10.076, 4.116, 16.355], [6.579, 4.521, 24.471], [10.171, 1.095, 18.728], [6.597, 6.916, 19.028], [5.411, 0.364, 16.598], [3.204, 5.794, 20.922], [8.327, 7.011, 22.709], [10.08, 0.643, 22.993], [6.578, 2.081, 24.522], [1.328, 8.478, 24.097], [6.578, 0.645, 22.994], [3.081, 7.328, 24.529], [10.078, 9.772, 24.468], [8.33, 1.762, 22.706], [6.596, 1.937, 17.334], [1.534, 2.525, 15.458], [1.331, 3.227, 24.099], [1.328, 4.483, 22.518], [9.741, 6.48, 18.082], [4.885, 0.547, 18.773], [3.398, 3.003, 17.375], [6.475, 0.783, 13.58], [9.351, 7.378, 16.287], [1.45, 8.447, 15.67], [0.145, 5.362, 14.413], [7.377, 7.987, 15.717], [0.414, 1.308, 13.142], [1.708, 4.921, 13.212], [1.736, 5.709, 15.902], [9.933, 2.228, 15.439], [8.401, 7.726, 11.666], [1.064, 2.569, 18.566], [6.62, 9.939, 15.3], [3.025, 1.195, 14.695], [3.328, 8.493, 20.053], [4.314, 1.033, 12.922], [5.54, 4.166, 16.407]]}, "structure_after_r2SCAN": {"cell_angstrom": [10.5, 10.5, 30.0], "elements": "O O Si O O O O O O Si Si O Si Si Si O O O Si O O O Si O O O Si Si O O Si O O O Si O Si O O Si O O O O O Si O Si O Si Si O O Si Si Si O O O O O Si O O O O Si Si O O O O Hf Hf O Hf O O Hf O Hf O O Hf Hf O Hf O Hf O O O O O O Hf O O O O O Hf O Hf O O Hf Hf O O Hf O O O O O O O O O Hf O O O O Hf O O Hf Hf Hf O O Hf O Hf Hf O O O O O Hf O Yb O O Yb O Ba Yb Yb O O O Yb O O O Yb O O Ba", "tags": "1000010001111101010001000001111010010001110111011001110010010001001010101112121211112221212222111111221111212121222121221211221211112222222211221111111111111111111", "positions_angstrom": [[6.008, 7.489, 12.522], [2.27, 1.735, 8.661], [4.449, 5.534, 6.464], [8.019, 7.15, 5.471], [8.524, 3.012, 6.696], [0.199, 4.657, 10.792], [5.318, 6.712, 5.723], [0.569, 9.319, 8.911], [6.514, 10.289, 7.962], [2.848, 0.753, 9.85], [10.037, 7.877, 12.067], [6.13, 8.441, 10.16], [9.585, 2.221, 12.863], [1.146, 10.509, 12.522], [6.81, 8.898, 8.779], [8.434, 1.514, 13.797], [5.598, 1.404, 6.098], [8.34, 9.091, 9.374], [6.651, 0.181, 6.363], [6.735, 7.722, 7.669], [9.37, 0.597, 8.115], [6.12, 2.49, 11.922], [8.494, 4.187, 7.808], [1.124, 5.967, 8.587], [9.398, 8.479, 7.162], [2.342, 7.92, 7.44], [1.857, 1.486, 7.074], [9.485, 3.69, 10.445], [4.188, 1.466, 10.4], [10.32, 7.243, 13.523], [6.588, 4.025, 11.529], [7.057, 4.287, 8.509], [4.086, 5.837, 13.111], [2.818, 5.676, 6.37], [5.484, 4.293, 8.853], [3.577, 3.418, 12.168], [4.62, 2.615, 6.596], [8.17, 0.663, 5.927], [8.886, 5.684, 7.392], [6.953, 8.436, 11.608], [10.512, 9.442, 12.114], [6.112, 6.356, 14.875], [1.88, 10.378, 6.842], [2.073, 10.066, 13.787], [9.53, 2.282, 11.245], [1.116, 5.881, 10.24], [4.791, 5.529, 8.059], [2.95, 4.938, 12.352], [6.97, 9.895, 12.213], [1.972, 9.331, 8.075], [1.638, 6.504, 7.12], [8.058, 4.273, 10.953], [9.722, 3.599, 13.684], [5.642, 6.179, 13.354], [9.27, 1.555, 6.792], [6.573, 7.714, 6.049], [0.427, 7.204, 10.865], [0.367, 1.914, 6.515], [4.869, 4.063, 5.864], [5.446, 4.465, 10.448], [4.868, 2.918, 8.198], [9.285, 6.987, 6.51], [3.149, 9.836, 9.067], [6.484, 4.866, 12.876], [9.59, 3.572, 8.836], [6.321, 9.27, 5.577], [4.476, 2.119, 11.842], [9.541, 9.507, 8.418], [1.896, 0.518, 11.154], [3.066, 2.214, 6.276], [2.591, 5.587, 10.869], [0.346, 6.641, 6.118], [4.877, 3.914, 20.511], [8.378, 3.83, 20.518], [10.216, 9.969, 20.779], [3.204, 0.009, 23.117], [8.686, 7.273, 19.429], [8.453, 9.101, 22.638], [4.855, 9.272, 20.486], [6.702, 6.696, 24.652], [1.636, 3.858, 16.989], [5.231, 1.697, 15.282], [10.088, 4.929, 21.008], [7.04, 1.138, 19.372], [10.203, 5.257, 23.128], [3.199, 3.883, 24.602], [8.457, 2.592, 24.225], [6.598, 2.709, 20.487], [4.955, 7.844, 24.222], [6.762, -0.132, 21.005], [1.455, 6.373, 22.836], [4.952, 1.127, 22.832], [4.954, 6.375, 22.834], [3.201, 9.133, 24.585], [6.415, 7.958, 20.381], [8.348, 8.892, 20.48], [8.95, 2.076, 19.64], [0.84, 7.303, 19.951], [1.572, -0.368, 18.805], [8.346, -0.385, 18.912], [10.202, 6.695, 24.651], [3.204, 5.256, 23.128], [3.195, -0.104, 21.025], [1.416, 5.52, 20.457], [3.804, 2.415, 19.896], [3.42, 10.665, 16.627], [6.703, 5.259, 23.125], [2.998, 1.316, 18.524], [10.207, 1.442, 24.645], [6.611, 7.096, 17.459], [8.454, 7.847, 24.223], [5.248, 4.981, 18.888], [8.458, 3.851, 22.645], [1.458, 1.127, 22.826], [1.449, 9.098, 22.638], [9.992, 0.506, 16.878], [6.706, 9.139, 24.594], [8.141, 4.795, 18.776], [4.959, 9.1, 22.639], [10.208, 3.885, 24.603], [1.695, 9.024, 20.476], [3.204, 1.439, 24.652], [6.774, 5.143, 21.044], [1.147, 4.927, 18.664], [4.949, 3.849, 22.646], [4.953, 2.592, 24.227], [10.06, 4.008, 16.554], [6.704, 3.886, 24.596], [10.268, 0.695, 18.772], [6.763, 6.338, 19.233], [5.501, 0.368, 16.693], [3.279, 5.132, 21.034], [8.452, 6.376, 22.834], [10.205, 0.008, 23.118], [6.703, 1.445, 24.648], [1.454, 7.842, 24.223], [6.703, 0.01, 23.12], [3.206, 6.693, 24.654], [10.203, 9.137, 24.593], [8.455, 1.126, 22.832], [6.7, 1.734, 17.522], [1.435, 2.443, 15.497], [1.456, 2.591, 24.224], [1.454, 3.847, 22.643], [9.788, 5.951, 18.011], [5.122, 0.062, 18.834], [3.42, 2.817, 17.225], [6.481, 0.694, 13.652], [9.442, 6.984, 16.208], [1.356, 8.483, 15.773], [0.144, 5.364, 14.525], [7.457, 7.733, 15.768], [0.408, 1.321, 13.184], [1.686, 4.862, 13.272], [1.726, 5.591, 16.044], [9.872, 2.149, 15.573], [8.449, 7.762, 11.695], [1.168, 2.159, 18.504], [6.55, 9.738, 15.454], [3.065, 1.296, 14.794], [3.432, 8.038, 20.061], [4.336, 1.034, 13.002], [5.699, 4.141, 16.536]]}, "run_times": ["melt and quench of 2 cells with the learned potential PET-MAD, 64 runs (163 atoms): 3,443 to 9,035 s each on 4 vCPUs (AMD EPYC, Intel Xeon).", "r²SCAN relaxation in VASP, 128 runs (163 atoms): 1,469 to 5,126 s each on 16 vCPUs (AMD EPYC, Intel Xeon).", "HSE06 single point in VASP, 4 runs (163 atoms): 1,320 to 2,649 s each on 16 vCPUs (AMD EPYC, Intel Xeon)."]}